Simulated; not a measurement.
{"formula": "La3IrIn3Ge2", "space_group": "P-62m", "property": "relaxed structure and formation energy", "method": {"name": "r²SCAN", "program": "dft", "known_error": "On alloys and other crystals with few anions or none in our tests, it missed measured formation enthalpies by 0.05 eV per atom and volumes by 1.5% on average. Its competing phases and elements may have used any of our builds. Put on one zero, their energies agreed within 0.13 meV per atom in nine of ten, but about one magnetic run in fifty ended in another state."}, "notes": ["A learned potential took the relaxation's first steps, and DFT finished it. No distortion of lower symmetry was looked for, except any that an order of spins or orbitals brings, so the crystal may be unstable against one.", "The values with spin–orbit coupling rest on a further run, with no atom moved. All the others leave it out.", "The hull is built from a list of measured and predicted phases of these elements, in the same method. Most of those were relaxed by a learned potential and then loosely by DFT, which in a few left the potential's cell as it was.", "In our tests the cohesive energies of 22 transition metals missed by 0.4 eV per atom on average, and a compound carries its elements' errors in proportion.", "The states at the Fermi level are averaged over about 0.1 eV.", "The formation energy is relative to double hcp La, fcc Ir, tetragonal In and diamond Ge.", "Our list of phases has no other structure of this formula, so none was compared."], "structure": {"cell": {"a": 7.542, "c": 4.496}, "sites": [["La", "3f", 0.4039, 0, 0], ["Ir", "1a", 0, 0, 0], ["In", "3g", 0.7649, 0, 0.5], ["Ge", "2d", "1/3", "2/3", 0.5]], "relaxed_in": "r²SCAN", "before_relaxation": {"source": "a calculated one from the Alexandria database", "space_group": "P-62m", "cell": {"a": 7.576, "c": 4.498}, "sites": [["La", "3f", 0.4034, 0, 0], ["Ir", "1a", 0, 0, 0], ["In", "3g", 0.7632, 0, 0.5], ["Ge", "2d", "1/3", "2/3", 0.5]]}}, "values": {"formation_energy_eV_per_atom": -0.84, "energy_above_hull_meV_per_atom": 0, "cohesive_energy_eV_per_atom": 4.6, "band_gap_eV": 0.0, "states_at_fermi_level_per_eV_per_atom": 0.26, "unenhanced_sommerfeld_coefficient_mJ_per_K2_per_mol_of_atoms": 0.6, "density_g_per_cm3": 8.24, "volume_Å3_per_atom": 24.6, "magnetic_order": "none", "formation_energy_with_spin_orbit_eV_per_atom": -0.842, "band_gap_with_spin_orbit_eV": 0.0, "states_at_fermi_level_with_spin_orbit_per_eV_per_atom": 0.26, "dimensions_of_bonding": 3, "is_polar": false, "nearest_neighbours_Å": {"Ir–In": 2.86, "In–Ge": 2.95, "La–Ir": 3.05}, "neighbours": {"La": "1 Ir at 3.05 Å, 4 Ge at 3.21 Å, 6 In (4 at 3.47 and 2 at 3.53 Å) and 4 La at 3.97 Å", "Ir": "6 In at 2.86 Å and 3 La at 3.05 Å", "In": "2 Ir at 2.86 Å, 2 Ge at 2.95 Å, 2 In at 3.07 Å and 6 La (4 at 3.47 and 2 at 3.53 Å)", "Ge": "3 In at 2.95 Å and 6 La at 3.21 Å"}, "lowest_mixture_of_other_formulas": [{"formula": "La2IrGe3", "space_group": "P6/mmm", "share_of_atoms": 0.444, "formation_energy_eV_per_atom": -0.936, "structure_is_by_analogy": true}, {"formula": "La3IrIn5", "space_group": "P-62m", "share_of_atoms": 0.333, "formation_energy_eV_per_atom": -0.72, "structure_is_by_analogy": true}, {"formula": "LaIn2", "space_group": "Imma", "share_of_atoms": 0.222, "formation_energy_eV_per_atom": -0.67, "structure_is_from": "the Materials Project"}], "energy_above_that_mixture_meV_per_atom": -35}, "notes_on_the_results": {"notes": ["The relaxed crystal is itself among the listed phases, one from Alexandria.", "No lower state came from starting with parallel spins."]}, "run_times": {"relaxation_and_ground_state": ["The learned potential PET-MAD, first guess at the structure, which DFT may not use (9 atoms): 17 s on 4 vCPUs (Intel Xeon).", "r²SCAN single point, 5 runs (9 atoms): from 11 s (200 k-points, light settings) to 28 s (200 k-points, spin-polarised, light settings) on 4 vCPUs (AMD EPYC), summing to 1.8 min.", "r²SCAN relaxation (9 atoms, 200 k-points, 4 steps): 21 s on 4 vCPUs (AMD EPYC).", "r²SCAN single point with band energies (9 atoms, 243 k-points, bands at 116 k-points): 16 s on 16 vCPUs (AMD EPYC).", "r²SCAN single point with density of states (9 atoms, 112 k-points, 896-point k-mesh for the density of states): 24 s on 4 vCPUs (AMD EPYC).", "r²SCAN+SOC single point with density of states (9 atoms, 112 k-points, 896-point k-mesh for the density of states): 27 s on 16 vCPUs (AMD EPYC).", "Together these used 23 vCPU-minutes."]}}